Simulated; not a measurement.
{"formula": "CaPd2Si2", "space_group": "I4/mmm", "property": "relaxed structure and formation energy", "method": {"name": "r²SCAN", "program": "dft", "known_error": "On alloys and other crystals with few anions or none in our tests, it missed measured formation enthalpies by 0.05 eV per atom and volumes by 1.5% on average."}, "notes": ["A learned potential took the relaxation's first steps, and DFT finished it. No distortion of lower symmetry was looked for, except any that an order of spins or orbitals brings, so the crystal may be unstable against one.", "The hull is built from a list of measured and predicted phases of these elements, in the same method. Most of those were relaxed by a learned potential and then loosely by DFT, which in a few left the potential's cell as it was.", "In our tests the cohesive energies of 22 transition metals missed by 0.4 eV per atom on average, and a compound carries its elements' errors in proportion.", "The states at the Fermi level are averaged over about 0.1 eV.", "Our list of phases has no other structure of this formula, so none was compared."], "values": {"formation_energy_eV_per_atom": -0.815, "energy_above_hull_meV_per_atom": 0, "cohesive_energy_eV_per_atom": 4.74, "band_gap_eV": 0.0, "states_at_fermi_level_per_eV_per_atom": 0.51, "unenhanced_sommerfeld_coefficient_mJ_per_K2_per_mol_of_atoms": 1.2, "density_g_per_cm3": 5.91, "volume_Å3_per_atom": 17.36, "magnetic_order": "none", "dimensions_of_bonding": 3, "is_polar": false, "nearest_neighbours_Å": {"Si–Si": 2.39, "Pd–Si": 2.45, "Ca–Si": 3.19}, "neighbours": {"Ca": "8 Si at 3.19 Å and 8 Pd at 3.24 Å [2 more Si at 3.75 Å]", "Pd": "4 Si at 2.45 Å, 4 Pd at 2.96 Å and 4 Ca at 3.24 Å", "Si": "1 Si at 2.39 Å, 4 Pd at 2.45 Å and 4 Ca at 3.19 Å [1 more Ca at 3.75 Å]"}, "lowest_mixture_of_other_formulas": [{"formula": "CaPd3Si2", "space_group": "Imm2", "share_of_atoms": 0.6, "formation_energy_eV_per_atom": -0.814, "structure_is_by_analogy": true}, {"formula": "Ca2Pd3Si5", "space_group": "Ibam", "share_of_atoms": 0.25, "formation_energy_eV_per_atom": -0.681, "structure_is_from": "OQMD"}, {"formula": "Ca2PdSi3", "space_group": "P6/mmm", "share_of_atoms": 0.15, "formation_energy_eV_per_atom": -0.733, "structure_is_by_analogy": true}], "energy_above_that_mixture_meV_per_atom": -47}, "structure": {"cell": {"a": 4.189, "c": 9.892}, "sites": [["Ca", "2a", 0, 0, 0], ["Pd", "4d", 0, 0.5, 0.25], ["Si", "4e", 0, 0, 0.3792]], "relaxed_in": "r²SCAN", "before_relaxation": {"source": "a calculated one from the Materials Project", "space_group": "I4/mmm", "cell": {"a": 4.199, "c": 9.877}, "sites": [["Ca", "2a", 0, 0, 0], ["Pd", "4d", 0, 0.5, 0.25], ["Si", "4e", 0, 0, 0.3788]]}}, "notes_on_the_results": {"notes": ["The formation energy is relative to fcc Ca, fcc Pd (ferromagnetic in r²SCAN, unlike the real metal; the moments lower it by about 10 meV per atom) and diamond Si.", "The relaxed crystal is itself among the listed phases, one from the Materials Project, and the Materials Project or the COD lists a sample in its space group.", "No lower state came from starting with parallel or opposed spins."]}, "run_times": {"relaxation_and_ground_state": ["r²SCAN single point, 13 runs: from 3 s (5 atoms, 392 k-points, light settings) to 36 s (10 atoms, 216 k-points, spin-polarised, light settings) on 4 vCPUs (Intel Xeon), summing to 3.8 min.", "r²SCAN relaxation (5 atoms, 512 k-points, 5 steps): 22 s on 4 vCPUs (Intel Xeon).", "r²SCAN relaxation (5 atoms, 1,125 k-points, 5 steps): 10 s on 16 vCPUs (Intel Xeon).", "r²SCAN single point with band energies (5 atoms, 512 k-points, bands at 284 k-points): 14 s on 4 vCPUs (Intel Xeon).", "Together these used 20 vCPU-minutes."]}}